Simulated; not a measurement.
{"formula": "Ba2InHfO6", "space_group": "Fm-3m", "property": "magnetocrystalline anisotropy and orbital moments", "method": {"name": "r²SCAN with spin–orbit coupling, by second variation with a local stand-in for r²SCAN's exchange–correlation kernel in the spins' response", "program": "dft", "known_error": "On 20 ferromagnetic metals in our tests, given their measured structures and orders, it had the measured easy direction for 15 and the anisotropy constant within a factor of two for 10, but another order can reverse its sign."}, "notes": ["These values belong to the calculated collinear order, which may well not be the real one, and another order would have others.", "The finest k-mesh has 343 points, with 91 empty bands and a smearing of 0.1 eV.", "By its cubic symmetry the crystal has no anisotropy of second order.", "The remaining notes are on the crystal's structure and ground state.", "r²SCAN can give a metal moments that are too large, or that the real one lacks, and can choose the wrong order."], "caution": "The crystal's structure or ground state is in some doubt; see the notes after the results.", "structure": {"cell": {"a": 8.423}, "sites": [["Ba", "8c", 0.25, 0.25, 0.25], ["In", "4a", 0, 0, 0], ["Hf", "4b", 0.5, 0.5, 0.5], ["O", "24e", 0.2547, 0, 0]], "relaxed_in": "r²SCAN", "starting_structure": "a calculated one from the Alexandria database"}, "values": {"anisotropy_constant_MJ_per_m3": null}, "ground_state": {"method": "r²SCAN", "program": "dft", "energy_above_hull_meV_per_atom": 67, "magnetic_order": "ferromagnetic"}, "notes_on_the_results": {"notes": ["None of the figures below is given as a value, since it is an oxide or a halide that comes out as a metal, which is often false and then spoils the anisotropy.", "Spin–orbit coupling is added to the collinear state by second variation. In r²SCAN the spin moments within atomic spheres are O 0.17 μB. The net spin moment gives μ₀M = 0.08 T.", "Orbital moments within atomic spheres, in second variation, with the spins along a, and positive where parallel to the atom's spin: O 0.004 μB.", "The remaining notes are on the crystal's structure and ground state.", "The crystal's carriers and moments are those of holes in its anions' p bands. A functional without exact exchange spreads such holes too far, and so can a hybrid on the same symmetric structure. A real crystal would probably trap them, on single anions or in bonds between two, and not be a magnetic metal."]}, "run_times": {"this_property": ["r²SCAN single point with force-theorem magnetic anisotropy (10 atoms, 7×7×7 k-mesh, spin-polarised): 31 s on 4 vCPUs (AMD EPYC)."]}}